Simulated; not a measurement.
{"formula": "LiSrB9O15", "space_group": "R3c", "property": "refractive index and optical absorption", "method": {"name": "r²SCAN by independent particles, moved to HSE06's gap, without excitons, local fields, phonons or spin–orbit coupling", "program": "dft", "known_error": "In our tests on 54 crystals with direct gaps over 1.2 eV, it missed the refractive index measured below the gap by 3% on average, while Abbe numbers were about a quarter too high, and absorption near the edge was often only half the measured."}, "notes": ["The onsets share the error of HSE06's gap. In our tests on 19 crystals other than halides to which it gave over 6 eV, HSE06 missed the measured gap, mostly an edge of absorption, by 0.65 eV on average, and was usually too narrow.", "The remaining notes are on the crystal's structure and ground state.", "The gap in r²SCAN is typically 20 to 30% too narrow, by our tests."], "values": {"refractive_index_at_long_wavelengths": 1.54, "electronic_permittivity": 2.36, "refractive_index_at_589_nm": 1.55, "refractive_index_at_589_nm_by_polarisation": {"across c": 1.54, "along c": 1.56}, "birefringence_at_long_wavelengths": 0.016, "birefringence_at_589_nm": 0.016, "abbe_number": 85, "onset_of_direct_absorption_at_1_per_μm_eV": 8.09, "onset_above_band_gap_eV": 0.62, "onset_of_direct_absorption_at_10_per_μm_eV": 8.97, "direct_absorption_at_589_nm_per_μm": 0, "efficiency_of_an_ideal_solar_cell_0.5_μm_thick_by_direct_absorption_percent": 0.0}, "structure": {"cell": {"a": 10.623, "c": 17.6}, "sites": [["Li", "6a", 0, 0, 0.0001], ["Sr", "6a", 0, 0, 0.231], ["B", "18b", 0.062, 0.2685, 0.3957], ["B", "18b", 0.1072, 0.3357, 0.7892], ["B", "18b", 0.1251, 0.3954, 0.1828], ["O", "18b", 0.0005, 0.1722, 0.4565], ["O", "18b", 0.0113, 0.2587, 0.1767], ["O", "18b", 0.0845, 0.4054, 0.4033], ["O", "18b", 0.0993, 0.2255, 0.3314], ["O", "18b", 0.2114, 0.4435, 0.2448]], "relaxed_in": "r²SCAN", "starting_structure": "a measured one from the Crystallography Open Database"}, "ground_state": {"method": "r²SCAN", "program": "dft", "energy_above_hull_meV_per_atom": 1, "magnetic_order": "none"}, "notes_on_the_results": {"notes": ["Every transition is moved up by 1.23 eV, which makes the least direct gap 7.46 eV, as in HSE06. That is also its band gap.", "The transition across r²SCAN's least direct gap, at Γ, is weak: its Kane energy 2|p|²/m is 0.02 eV, as a mean over polarisations (0.03 across c and 0.00 along c). That is summed over the 2 transitions within about 0.03 eV of the lowest. The first transition at that point whose mean Kane energy is 1 eV or more lies 1.18 eV higher.", "Direct absorption that is under 1 per μm, but can still matter in a thick piece, begins at the least direct gap of 7.46 eV.", "Some polarisation reaches 1 per μm at 7.96 eV, and at 8.37 eV all of them do, a spread of 0.41 eV. By axis, it is first reached at 8.37 eV across c and 7.96 eV along c.", "Up to 14 eV, the mean ε₂, smoothed, has a peak of 2.5 at 11.8 eV."]}, "run_times": {"this_property": ["HSE06 single point with band energies (52 atoms, 3×3×3 k-mesh, bands at 3 k-points): 1.8 min on 16 vCPUs (AMD EPYC).", "r²SCAN single point with independent-particle optics (52 atoms, 32 k-points, 152 empty bands): 57 min on 4 vCPUs (AMD EPYC).", "r²SCAN single point with independent-particle optics (52 atoms, 32 k-points, 1 k-point for the optics, 105 empty bands): 27 s on 16 vCPUs (AMD EPYC).", "Together these used 4.4 vCPU-hours."]}}